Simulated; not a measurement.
{"material": "amorphous SiO₂/largely crystalline HfO₂ with an oxide layer of 75% Mo and 25% Pb", "family": "dipole layers between amorphous silica and largely crystalline hafnia", "design": {"dopant": "Mo", "codopant": "Pb", "share": 25}, "added_cations_1e14_per_cm2": {"Mo": 5.44, "Pb": 1.81}, "method": "Learned potentials made this structure. NEP89 quenched the two films, and PET-MAD relaxed them, and then, with every mass set to 25 u, melted the middle of the stack at 5000 K, held it at 3200 K for 4.5 ps, cooled it to 1400 K in 9 ps and then to 100 K, and relaxed it. r²SCAN at 500 eV (PAW, Γ point, dipole correction) then relaxed it for up to 12 steps, towards 0.12 eV/Å. Atoms tagged 0 stayed where the potentials put them, and those tagged 2 moved as one body. The undoped stacks' and crystalline oxides' values were calculated beforehand in the DFT code, with the same PAW files. A threshold shift is the vacuum step of a blank, which is the same stack with a layer of HfO₂, less this stack's.", "check_against_measurements": "This method missed its check: for six elements, differences between mean shifts were 0.32 V off, where 0.25 was allowed and predicting no change gives 0.44. That supports a large change's direction, and not its size. The other quantities are unchecked. No measured shift was compared for Mo. No measured shift was compared for Pb.", "limits": "There is no silicon channel, gate metal or fixed charge, and the layer was put at the interface by hand. The potentials have no explicit long-range electrostatics. PET-MAD's energies favour large dipoles more than r²SCAN's do, so it probably exaggerates differences between layers. The slab's free faces can set its gap. The melt's height is fixed by an assumed volume for each oxide, which the added thickness mostly repeats.", "note": "This is one small glass. Its step scatters from glass to glass by 0.6 to 1.2 V, depending on the layer, so only the mean of many is a prediction. A state's shares are as the DFT code divides it among the atoms, and another division would give other shares.", "zero_of_the_shifts": "The blank only adds HfO₂ to HfO₂, which should shift nothing, yet its vacuum step lies 0.26 ± 0.05 V from that of the stack with no layer, for an unknown cause. So the zero of these shifts is unsure by about that much, and those from the blank were mostly more negative than the measured ones.", "threshold_shift_of_all_cells_V": {"mean": -0.467, "standard_error": 0.072, "cells": 124, "mean_from_the_stack_with_no_layer": -0.209}, "r2SCAN": {"vacuum_step_hafnia_less_silica_eV": -1.92, "slab_gap_eV": 2.864, "highest_filled_state_shares": {"O": 0.91, "Si": 0.0, "Hf": 0.05, "Pb": 0.01, "Mo": 0.03}, "lowest_empty_state_shares": {"O": 0.38, "Si": 0.0, "Hf": 0.06, "Pb": 0.01, "Mo": 0.56}, "threshold_shift_V": 0.524, "largest_force_left_eV_per_angstrom": 0.07, "dopants": {"Mo": {"effective_coordination_number": 4.08, "oxygen_bond_angstrom": 1.785, "share_of_its_oxygens_on_Si": 0.12, "share_of_its_oxygens_on_Hf": 0.44}, "Pb": {"effective_coordination_number": 4.13, "oxygen_bond_angstrom": 2.417, "share_of_its_oxygens_on_Si": 0.0, "share_of_its_oxygens_on_Hf": 0.4}}, "Si_O_Si_bridges": 46, "oxygens_on_one_Si": 4, "O_O_bonds": 0}, "structure_from_the_learned_potentials": {"cell_angstrom": [10.5, 10.5, 31.0], "elements": "O O Si O Si O O O O O Si Si O O O O O O O Si O O Si O O O O O Si O O O O Si O Si O Si O O Si O O O Si O O O Si O Si Si Si Si Si O O O O O O O O O Si Si Si Si O Si O Si O O O Hf O O O O O O O Hf Hf O O O O O Hf Hf O O O O O O Hf Hf O O Hf O Hf O O Hf Hf O Hf Hf O O Hf O Hf O O Hf O O O O O O Hf O Hf O O Hf O O O Hf O Hf Hf O O Hf Hf O O Pb O O O Pb O Mo O Mo O O O O O O O Mo Mo O Mo O O O O O O Mo", "tags": "1110110010000111110001001100101010111010100110110100000000110000011111112122121211122221112122111121111112211221122212222121222211221112112221121111111111111111111111111111", "positions_angstrom": [[2.258, 3.704, 12.146], [10.238, 4.66, 9.762], [1.309, 0.708, 9.521], [2.556, 7.418, 8.929], [2.536, 2.133, 12.031], [10.267, 10.314, 12.138], [2.048, 0.667, 8.102], [3.734, 3.728, 6.168], [1.366, 9.647, 10.005], [0.396, 8.59, 7.884], [4.088, 7.032, 8.578], [5.14, 9.681, 7.049], [4.251, 5.845, 7.491], [4.139, 2.015, 12.259], [5.412, 10.368, 12.754], [8.01, 3.84, 12.838], [0.109, 7.324, 10.057], [0.818, 5.779, 11.929], [7.866, 5.01, 7.779], [4.957, 4.532, 6.852], [5.914, 10.472, 8.251], [8.363, 10.374, 9.236], [1.022, 4.642, 8.742], [4.654, 8.32, 7.788], [8.41, 1.492, 11.116], [6.279, 9.163, 10.429], [7.579, 8.41, 8.08], [7.849, 2.363, 8.518], [7.854, 2.673, 13.979], [9.134, 9.117, 6.007], [1.684, 1.337, 13.13], [1.551, 3.405, 7.83], [7.244, 4.131, 10.183], [1.189, 8.236, 9.232], [7.809, 9.596, 12.427], [10.158, 5.96, 10.801], [5.503, 7.833, 12.375], [7.139, 3.821, 8.598], [3.491, 6.047, 11.939], [9.204, 5.132, 5.636], [2.24, 5.139, 11.458], [6.347, 9.361, 5.974], [3.873, 10.435, 6.376], [2.24, 4.964, 9.808], [6.269, 9.22, 12.045], [7.524, 7.031, 5.893], [6.071, 5.414, 12.014], [2.168, 1.6, 10.546], [2.306, 0.413, 6.518], [6.29, 2.18, 13.864], [7.704, 5.474, 6.23], [7.001, 9.549, 9.074], [0.225, 5.644, 6.024], [2.143, 3.384, 6.288], [7.676, 8.526, 6.454], [5.615, 3.677, 8.069], [6.231, 4.824, 5.824], [2.024, 1.841, 5.785], [4.944, 6.716, 9.921], [10.359, 1.441, 9.318], [0.423, 7.21, 5.568], [0.58, 5.734, 7.617], [1.295, 9.807, 5.852], [1.266, 4.502, 5.459], [0.193, 8.676, 6.292], [4.993, 6.522, 11.55], [7.51, 4.796, 11.627], [8.75, 1.398, 9.514], [8.673, 5.95, 11.438], [8.767, 0.415, 12.306], [8.724, 1.333, 13.634], [5.032, 1.292, 13.371], [9.109, 6.91, 23.706], [0.221, 6.98, 18.246], [7.359, 9.663, 25.48], [5.612, 8.374, 25.1], [3.866, 0.382, 21.9], [2.114, 4.39, 23.516], [9.081, 0.318, 19.937], [3.863, 1.98, 25.539], [7.33, 3.115, 21.314], [2.4, 9.226, 12.761], [5.352, 3.17, 19.499], [9.116, 3.132, 25.104], [0.361, 0.546, 24.006], [5.617, 4.382, 23.52], [0.365, 1.98, 25.533], [9.339, 2.857, 19.66], [0.349, 0.048, 21.792], [2.434, 3.291, 15.649], [9.11, 8.375, 25.098], [8.956, 9.546, 21.431], [3.857, 9.665, 25.474], [7.361, 7.223, 25.527], [2.179, 0.334, 19.959], [4.016, 8.568, 20.772], [3.829, 5.487, 21.86], [7.072, 8.418, 21.039], [7.361, 5.791, 24.0], [7.458, 1.62, 19.923], [7.371, 0.328, 21.9], [2.082, 2.823, 19.82], [5.565, 9.687, 21.396], [9.236, 5.454, 19.87], [2.293, 9.535, 21.42], [3.858, 7.225, 25.526], [3.861, 4.42, 25.472], [2.157, 4.193, 21.408], [0.429, 1.551, 20.116], [0.357, 9.666, 25.471], [3.86, 5.794, 24.0], [7.601, 6.705, 20.123], [7.376, 5.592, 21.851], [7.365, 1.978, 25.541], [3.862, 0.546, 24.012], [0.363, 4.421, 25.468], [5.571, 4.539, 17.969], [5.615, 9.633, 23.522], [2.112, 6.913, 23.702], [5.616, 3.129, 25.107], [2.114, 1.661, 23.718], [7.622, 1.857, 18.013], [5.611, 6.907, 23.71], [0.353, 5.502, 21.87], [2.109, 9.636, 23.516], [9.114, 4.386, 23.517], [2.114, 3.132, 25.102], [5.614, 1.658, 23.725], [3.817, 1.696, 20.008], [0.38, 1.169, 17.982], [9.112, 1.661, 23.72], [7.363, 0.544, 24.013], [9.962, 9.199, 16.816], [5.111, 8.819, 17.643], [9.417, 7.744, 20.714], [2.11, 8.377, 25.096], [1.397, 7.988, 20.536], [5.513, 4.358, 21.331], [0.36, 5.796, 23.994], [7.366, 4.419, 25.475], [9.105, 9.636, 23.52], [9.2, 4.077, 21.399], [8.816, 3.259, 17.388], [0.362, 7.225, 25.522], [3.922, 3.01, 21.567], [3.455, 7.52, 18.745], [2.089, 9.239, 17.717], [7.66, 7.581, 18.244], [5.787, 5.751, 19.727], [9.956, 7.115, 15.69], [5.648, 0.553, 19.936], [4.807, 1.492, 16.4], [5.539, 6.248, 16.759], [0.853, 10.228, 17.001], [0.376, 2.904, 21.695], [1.756, 5.448, 19.8], [0.233, 8.643, 14.219], [0.301, 4.0, 17.384], [7.128, 8.313, 15.508], [7.568, 4.661, 17.828], [8.371, 3.156, 15.426], [1.094, 10.01, 13.448], [1.945, 4.485, 16.748], [4.114, 1.077, 14.727], [6.397, 7.811, 16.973], [6.12, 0.462, 16.493], [3.791, 1.325, 17.858], [5.434, 3.164, 16.469], [1.383, 0.168, 15.344], [3.436, 4.754, 17.797], [1.608, 5.985, 15.879], [0.357, 6.594, 19.907]]}, "structure_after_r2SCAN": {"cell_angstrom": [10.5, 10.5, 31.0], "elements": "O O Si O Si O O O O O Si Si O O O O O O O Si O O Si O O O O O Si O O O O Si O Si O Si O O Si O O O Si O O O Si O Si Si Si Si Si O O O O O O O O O Si Si Si Si O Si O Si O O O Hf O O O O O O O Hf Hf O O O O O Hf Hf O O O O O O Hf Hf O O Hf O Hf O O Hf Hf O Hf Hf O O Hf O Hf O O Hf O O O O O O Hf O Hf O O Hf O O O Hf O Hf Hf O O Hf Hf O O Pb O O O Pb O Mo O Mo O O O O O O O Mo Mo O Mo O O O O O O Mo", "tags": "1110110010000111110001001100101010111010100110110100000000110000011111112122121211122221112122111121111112211221122212222121222211221112112221121111111111111111111111111111", "positions_angstrom": [[2.218, 3.729, 12.145], [10.232, 4.648, 9.758], [1.294, 0.705, 9.512], [2.556, 7.418, 8.929], [2.492, 2.164, 11.996], [10.202, 10.346, 12.123], [2.048, 0.667, 8.102], [3.734, 3.728, 6.168], [1.36, 9.648, 10.013], [0.396, 8.59, 7.884], [4.088, 7.032, 8.578], [5.14, 9.681, 7.049], [4.251, 5.845, 7.491], [4.094, 2.045, 12.214], [5.317, 10.373, 12.713], [7.948, 3.835, 12.805], [0.098, 7.322, 10.041], [0.791, 5.796, 11.917], [7.866, 5.01, 7.779], [4.957, 4.532, 6.852], [5.914, 10.472, 8.251], [8.361, 10.37, 9.248], [1.022, 4.642, 8.742], [4.654, 8.32, 7.788], [8.358, 1.51, 11.108], [6.278, 9.163, 10.43], [7.579, 8.41, 8.08], [7.849, 2.363, 8.518], [7.756, 2.693, 13.953], [9.134, 9.117, 6.007], [1.63, 1.366, 13.088], [1.551, 3.405, 7.83], [7.216, 4.138, 10.176], [1.189, 8.236, 9.232], [7.742, 9.642, 12.461], [10.14, 5.959, 10.78], [5.469, 7.845, 12.375], [7.139, 3.821, 8.598], [3.464, 6.067, 11.943], [9.204, 5.132, 5.636], [2.216, 5.161, 11.455], [6.347, 9.361, 5.974], [3.873, 10.435, 6.376], [2.232, 4.975, 9.81], [6.218, 9.236, 12.041], [7.524, 7.031, 5.893], [6.049, 5.434, 12.012], [2.135, 1.631, 10.517], [2.306, 0.413, 6.518], [6.208, 2.166, 13.843], [7.704, 5.474, 6.23], [7.001, 9.549, 9.074], [0.225, 5.644, 6.024], [2.143, 3.384, 6.288], [7.676, 8.526, 6.454], [5.615, 3.677, 8.069], [6.231, 4.824, 5.824], [2.024, 1.841, 5.785], [4.938, 6.722, 9.924], [10.343, 1.433, 9.319], [0.423, 7.21, 5.568], [0.58, 5.734, 7.617], [1.295, 9.807, 5.852], [1.266, 4.502, 5.459], [0.193, 8.676, 6.292], [4.965, 6.535, 11.549], [7.48, 4.815, 11.607], [8.736, 1.397, 9.516], [8.651, 5.955, 11.414], [8.706, 0.452, 12.309], [8.669, 1.373, 13.64], [4.951, 1.297, 13.333], [8.654, 7.092, 23.598], [-0.23, 7.221, 18.164], [6.905, 9.845, 25.371], [5.157, 8.556, 24.992], [3.42, 0.576, 21.798], [1.659, 4.572, 23.408], [8.631, 0.525, 19.841], [3.408, 2.162, 25.43], [6.882, 3.323, 21.214], [2.325, 9.247, 12.862], [4.922, 3.37, 19.388], [8.661, 3.314, 24.996], [-0.094, 0.728, 23.897], [5.162, 4.564, 23.411], [-0.09, 2.162, 25.425], [8.916, 3.076, 19.577], [-0.103, 0.24, 21.692], [1.989, 3.555, 15.462], [8.655, 8.557, 24.99], [8.501, 9.744, 21.319], [3.402, 9.847, 25.366], [6.906, 7.405, 25.418], [1.735, 0.545, 19.869], [3.563, 8.773, 20.654], [3.379, 5.69, 21.745], [6.617, 8.626, 20.895], [6.906, 5.973, 23.892], [6.997, 1.819, 19.834], [6.916, 0.519, 21.798], [1.638, 3.027, 19.724], [5.112, 9.882, 21.286], [8.789, 5.66, 19.747], [1.846, 9.733, 21.31], [3.404, 7.407, 25.418], [3.406, 4.602, 25.363], [1.714, 4.389, 21.295], [-0.01, 1.752, 20.031], [-0.098, 9.848, 25.362], [3.405, 5.976, 23.892], [7.148, 6.917, 19.973], [6.927, 5.806, 21.727], [6.91, 2.16, 25.432], [3.407, 0.728, 23.904], [-0.092, 4.603, 25.359], [5.186, 4.713, 17.822], [5.16, 9.815, 23.413], [1.657, 7.095, 23.594], [5.161, 3.311, 24.998], [1.659, 1.843, 23.609], [7.198, 2.106, 17.953], [5.156, 7.089, 23.601], [-0.108, 5.711, 21.761], [1.654, 9.818, 23.408], [8.659, 4.568, 23.408], [1.659, 3.314, 24.994], [5.16, 1.84, 23.616], [3.376, 1.903, 19.889], [-0.058, 1.4, 17.899], [8.657, 1.843, 23.612], [6.908, 0.726, 23.905], [9.526, 9.478, 16.67], [4.542, 8.976, 17.463], [8.955, 7.948, 20.593], [1.655, 8.559, 24.987], [0.949, 8.17, 20.464], [5.07, 4.567, 21.2], [-0.094, 5.978, 23.886], [6.911, 4.601, 25.366], [8.65, 9.818, 23.411], [8.75, 4.293, 21.292], [8.464, 3.464, 17.366], [-0.093, 7.407, 25.414], [3.486, 3.213, 21.452], [3.008, 7.655, 18.652], [1.574, 9.391, 17.736], [7.144, 7.826, 18.115], [5.35, 5.937, 19.59], [9.592, 7.325, 15.648], [5.197, 0.751, 19.833], [4.47, 1.595, 16.36], [5.142, 6.409, 16.606], [0.446, 10.442, 16.942], [-0.07, 3.109, 21.607], [1.299, 5.64, 19.688], [0.096, 8.754, 14.258], [-0.063, 4.227, 17.319], [6.574, 8.569, 15.352], [7.176, 4.874, 17.696], [8.182, 3.233, 15.401], [1.005, 10.077, 13.46], [1.554, 4.702, 16.629], [3.968, 1.094, 14.649], [5.889, 8.028, 16.816], [5.782, 0.597, 16.642], [3.341, 1.504, 17.746], [5.06, 3.28, 16.362], [1.149, 0.345, 15.34], [3.054, 4.91, 17.669], [1.221, 6.25, 15.839], [-0.095, 6.795, 19.817]]}, "run_times": ["melt and quench of 2 cells with the learned potential PET-MAD, 64 runs (172 atoms): 2,298 to 9,386 s each on 4 vCPUs (AMD EPYC, Intel Xeon).", "r²SCAN relaxation, 128 runs (172 atoms): 112 to 1,208 s each on 16 vCPUs (AMD EPYC, Intel Xeon).", "HSE06 single point, 4 runs (172 atoms): 526 to 946 s each on 16 vCPUs (AMD EPYC, Intel Xeon)."]}